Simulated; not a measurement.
{"formula": "GdB3O6", "space_group": "C2/c", "property": "band gap and magnetic moments under pressure", "method": {"name": "r²SCAN, from cells of slightly less and more volume with the shape and atoms relaxed, at 0 K", "program": "dft", "known_error": "In our tests of r²SCAN on nine mostly stiff crystals without moments, the gap's dE/d ln V was on average 1.0 eV from the measured one and its dE/dP 7 meV per GPa, though a soft crystal's error per GPa can be many times that, and those tests say nothing of a magnet's slopes."}, "notes": ["The remaining notes are on the crystal's structure and ground state.", "The gap in r²SCAN is typically 20 to 30% too narrow, by our tests.", "r²SCAN can choose the wrong magnetic order, or give one to a crystal that really has none."], "caution": "Some of these results are doubtful; see the notes after them.", "structure": {"cell": {"a": 9.686, "b": 8.031, "c": 6.251, "beta": 126.31}, "sites": [["Gd", "4e", 0, 0.2021, 0.25], ["B", "4e", 0, 0.7794, 0.25], ["B", "8f", 0.2255, 0.4354, 0.0879], ["O", "8f", 0.1014, 0.3136, -0.0048], ["O", "8f", 0.1048, 0.1106, 0.7079], ["O", "8f", 0.2009, 0.408, 0.5046]], "relaxed_in": "r²SCAN", "starting_structure": "a measured one from the Crystallography Open Database"}, "values": {"gap_slope_with_pressure_meV_per_GPa": null, "gap_slope_with_log_volume_eV": null, "least_direct_gap_slope_with_log_volume_eV": -7.71, "log_moment_slope_with_log_volume": 0.01, "hydrostatic_bulk_modulus_GPa": 124}, "ground_state": {"method": "r²SCAN", "program": "dft", "energy_above_hull_meV_per_atom": 2, "band_gap_eV": 4.48, "magnetic_order": "ferromagnetic", "kind_of_order_is_decided_in_this_method": false}, "notes_on_the_results": {"notes": ["With 2% less and more volume (steps of 0.02 in ln V), and the shape and atoms relaxed, in the same magnetic order, the pressure changes by +2.64 and −2.31 GPa, which is a bulk modulus of 124 GPa. Each 1% of volume changes a by 0.47%, b by 0.36% and c by 0.45%, and the angles too.", "The r²SCAN gap changes by +110 meV when squeezed and by −127 meV when stretched. Those make no single slope, as the top of the valence bands moves to another k-point when stretched. The squeezed side alone gives a dE/d ln V of −5.50 eV and the stretched side −6.33, and neither counts as a result.", "The least direct gap changes by +149 meV when squeezed and by −159 meV when stretched, so its dE/d ln V is −7.71 eV and its dE/dP is 62.3 meV per GPa.", "The integral of the spin density's size, which is 0.71 μB per atom, changes by −0.03% when squeezed and by +0.03% when stretched, so d ln m/d ln V is 0.01. The net moment doesn't change.", "The remaining notes are on the crystal's structure and ground state.", "The magnetic order is undecided, since the lowest states are too close to rank with confidence.", "The gap depends on the order: in r²SCAN and on the same k-points, another state, with opposed spins and no net moment, has a gap that is 0.08 eV wider."]}, "run_times": {"this_property": ["r²SCAN relaxation in a fixed cell, 9 runs (20 atoms, 6×6×6 k-mesh, spin-polarised): from 20 s (2 steps) to 55 s (6 steps) on 16 vCPUs (AMD EPYC), summing to 5.8 min.", "r²SCAN single point with band energies, 3 runs (20 atoms, 6×6×6 k-mesh, bands at 63 k-points, spin-polarised): 16 to 21 s each on 16 vCPUs (AMD EPYC), summing to 57 s.", "Together these used 1.8 vCPU-hours."]}}